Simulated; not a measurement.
{"formula": "K2Mo2O3(O2)4·4H2O", "space_group": "P-1", "property": "spin–orbit splittings at the band edges", "method": {"name": "r²SCAN with spin–orbit coupling", "program": "dft", "known_error": "In our tests on 11 semiconductors with no atom heavier than tellurium, r²SCAN's split-off energies were typically 5% under the measured ones (in Carrier and Wei, arXiv:cond-mat/0403409), while its gaps are usually too narrow, and its spin splittings have had only one test against measurement (Sakano et al., arXiv:1205.3005)."}, "notes": ["The bands, and so the gap, were made self-consistent with spin–orbit coupling, with no atom moved.", "The crystal has an inversion, which with time reversal keeps every level twofold, so no band's spins are split.", "Coordinates of k are in the reciprocal axes of the conventional cell.", "The remaining notes are on the crystal's structure and ground state.", "The gap in r²SCAN is typically 20 to 30% too narrow, by our tests."], "structure": {"cell": {"a": 6.277, "b": 9.724, "c": 11.197, "alpha": 77.85, "beta": 80.02, "gamma": 73.05}, "sites": [["K", "2i", 0.2182, 0.1185, 0.3657], ["K", "2i", 0.2508, 0.2365, 0.0059], ["Mo", "2i", 0.1496, 0.0286, 0.7714], ["Mo", "2i", 0.1931, 0.6056, 0.2104], ["O", "2i", 0.0116, 0.4926, 0.8293], ["O", "2i", 0.0335, 0.2165, 0.8239], ["O", "2i", 0.0545, 0.1206, 0.6104], ["O", "2i", 0.0619, 0.0498, 0.1654], ["O", "2i", 0.1558, 0.5726, 0.367], ["O", "2i", 0.1617, 0.6499, 0.6064], ["O", "2i", 0.2044, 0.9743, 0.6095], ["O", "2i", 0.217, 0.4145, 0.173], ["O", "2i", 0.2383, 0.6481, 0.9832], ["O", "2i", 0.3433, 0.9779, 0.902], ["O", "2i", 0.4086, 0.8664, 0.824], ["O", "2i", 0.4153, 0.7194, 0.171], ["O", "2i", 0.4322, 0.2881, 0.4503], ["O", "2i", 0.4533, 0.1317, 0.6769], ["O", "2i", 0.4804, 0.4369, 0.8204], ["H", "2i", 0.1462, 0.5745, 0.6775], ["H", "2i", 0.1425, 0.6156, 0.5347], ["H", "2i", 0.2984, 0.7264, 0.932], ["H", "2i", 0.3045, 0.5638, 0.9427], ["H", "2i", 0.3278, 0.3839, 0.4366], ["H", "2i", 0.4189, 0.6936, 0.5753], ["H", "2i", 0.4319, 0.1953, 0.5959], ["H", "2i", 0.4961, 0.1875, 0.7273]], "relaxed_in": "r²SCAN", "starting_structure": "a calculated one from the Materials Project"}, "values": {"r²SCAN_gap_without_the_coupling_eV": 2.83, "r²SCAN_gap_with_the_coupling_eV": 2.83, "valence_top_at": "near k = (0.33, 0.33, 0.58)", "conduction_bottom_at": "near k = (0.33, 0, −0.25)", "valence_spin_splitting_meV": 0, "valence_spin_splitting_coefficient_α_eV_Å": 0, "conduction_spin_splitting_meV": 0, "conduction_spin_splitting_coefficient_α_eV_Å": 0}, "ground_state": {"method": "r²SCAN", "program": "dft", "energy_above_hull_meV_per_atom": 109, "magnetic_order": "none"}, "notes_on_the_results": {"notes": ["Without the coupling, neither edge is a threefold level that lies clear of the other bands, so no split-off energy is given."]}, "run_times": {"this_property": ["r²SCAN+SOC single point with band energies (54 atoms, 18 k-points, with a search for the band edges over many further k-points): 37 s on 16 vCPUs (AMD EPYC)."]}}